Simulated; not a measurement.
{"title": "On fluorinated β-Ga₂O₃(010), with 11.6 F per nm², AlCl(CH₃)₂ hands one CH₃ to one Ga atom that has 1 already, and leaves with one of the surface's halogen atoms", "sort": "barrier of a ligand exchange", "process": "A model of a step in thermal atomic layer etching. Materials and reagents are varied systematically, so this pair needn't be a known or workable etch.", "equation": "F* + AlCl(CH₃)₂ → CH₃* + AlFCl(CH₃)", "notation": "A star marks what is bound to the surface. Each gas is the one written molecule, though some would condense or form dimers, as those of Al and Ga do strongly.", "surface": "fluorinated β-Ga₂O₃(010), with 11.6 F per nm². The reacting atom is one of the top Ga atoms, chosen for its bonds to F. Before any exchange it has 3 F and 2 O as neighbours, of which no F is terminal. Only paths that hand the ligand to that atom were searched. It already carries 1 CH₃ in place of as many of the surface's F, in the lowest form that a search with the potential and DFT's relaxations found.", "series": [{"series": "On fluorides and fluorinated surfaces, AlCl(CH₃)₂ hands one CH₃ to a metal atom that has 1 already, and leaves with one of the surface's halogen atoms", "what_changes": "the surface", "here": "fluorinated β-Ga₂O₃(010), with 11.6 F per nm²"}, {"series": "On fluorinated β-Ga₂O₃(010), with 11.6 F per nm², AlCl(CH₃)₂ hands one CH₃ after another to one Ga atom", "what_changes": "the number that the atom has already", "here": 1}], "method": {"slab": "The slab was cut from the bulk crystal, with 6 planes, of which the lowest 2 are held. Some of the top layer's O were each exchanged for two F, at places that were sought with the learned potential PET-MAD and ranked in r²SCAN+rVV10. Its back has the same ending, which is held too. For this record DFT relaxed all but the 48 held atoms of the slab's 139 (Ga₄₈CH₃O₅₆F₃₁), in a periodic cell of 11.59 by 12.21 Å at 104° (1.37 nm²) that is 27.5 Å high.", "dft": "Plane-wave PAW DFT, with a cutoff of 570 eV (around which the plane waves fade out), the Γ point alone, Gaussian smearing of 0.02 eV and a dipole correction. Each gas is one molecule in a box, at the same cutoff. Structures were converged on r²SCAN+rVV10's own forces, to 0.03 eV/Å unless a doubt says otherwise, by our optimiser, in which a learned potential only chooses the next point. Each energy is then a single point with a search for lower electronic states, magnetic ones included. The values in HSE06-D3(BJ), rev-vdW-DF2, RPBE and ωB97M-V are such single points on r²SCAN+rVV10's structures, and not those methods' own minima or saddles. RPBE has no dispersion term, so can put a state that dispersion binds, as it does a large adsorbed molecule, far too high.", "search": "Paths were searched with the potential PET-MAD (PET-MAD-S 1.6, learned from r²SCAN without spin), with D3(BJ) added. From 32 choices of reacting atoms it relaxed 222 poses with the bonds half made, tried to climb from 37 of them to saddles, and drove the bonds from 20 other starts, and found 22 paths, repeats included. The choices were of these sorts: Al goes to a terminal F that isn't bonded to that Ga atom; Al goes to a bridging F of the same Ga atom; Al goes to a bridging F that isn't bonded to that Ga atom. 2 of the lowest paths were then tried in DFT. The record gives one that runs downhill from the gas if there is one, and otherwise the lowest, preferring those without side reactions. Each saddle has a negative curvature in DFT, and was followed down on both sides. A lower path, or another reaction altogether, may exist. Any barrier between the gas and the path's start wasn't searched for in DFT. Where a path's products lie above its saddle, it was ranked mostly by their energy in the potential. The potential also searched for deeper bound states, from about 30 starts in which the ligand had already passed.", "zero_point_terms": "They are harmonic, from the vibrations of 20 atoms at and around the reacting bonds, with all the others held.", "warnings": "The optimiser's points go through the program's interface for dynamics, which can warn of a trajectory's energy whenever the search jumps to an unrelated structure. A real change of electronic state at a given structure shows against its single point, and is then listed as a doubt."}, "known_errors": ["This sort missed our check against the temperatures at which chlorosilanes begin to exchange Cl for F on fluoride powders, which tests only an order. Over 14 cases, the path's highest point over the free reagent in r²SCAN+rVV10 put 16 of 22 like pairs (73%) in the measured order, where the mark was 75% and chance gives 50%. No other reagent or sort of surface was tested. Si(CH₃)₄, which doesn't react, lay above SiCl₄ on 5 of the 5 fluorides that have both values, where the mark was 5 of 6. No single step's measured barrier was found.", "A search with twice the effort and another seed led DFT to a highest saddle or a product over 0.1 eV lower in 8 of 28 repeated cases (by up to 1.19 eV), and to another sort of outcome in 3. On bare oxides alone, it found a lower one in 4 of 7. A finer k-mesh changed 14 cases' energies by 0.003 eV on average (0.4% of their mean size), and by at most 0.01.", "Molecules and crystals passed our check of the changes between like cases, against measured or tabulated enthalpies, which include the vibrations that these energies lack. r²SCAN+rVV10's mean errors, with their shares of the enthalpies' mean size, were 0.17 eV (5%) for 19 sublimations of halides, 0.10 eV (9%) for 13 gaseous dimers and adducts, 0.31 eV (33%) for 9 gas reactions that each exchange two to four F for Cl (half of it from InF₃ alone) and 0.33 eV (35%) for 4 reactions that form gaseous acetylacetonates. In the first two groups its values mostly lie above the enthalpies. On r²SCAN+rVV10's structures the four shares were 4, 8, 50 and 52% in HSE06-D3(BJ); 11, 10, 39 and 46% in rev-vdW-DF2; 43, 42, 41 and 53% in RPBE; 4, 5, 35 and 24% in ωB97M-V.", "Energies are electronic ones, extrapolated to no smearing, with no zero-point, thermal or entropy terms and no spin–orbit coupling. They hold for this slab and coverage, and the slab's size wasn't varied for this case."], "doubts": ["Some of these results are doubtful; see the notes after them."], "reacting_bonds": {"site_and_mechanism": "Al goes to a terminal F that isn't bonded to that Ga atom", "bonds_to_form": ["C146–Ga125", "Al140–F133"], "bonds_to_break": ["Al140–C146"]}, "outcome": "One saddle was found on the path. Off this path, a larger rise is the leaving molecule's desorption (with any later settling of the surface), after the exchange, from the most strongly bound state that a separate search found.", "values": [{"quantity": "barrier", "definition": "The energy of the saddle less that of the adsorbed complex. The path itself starts 0.58 eV above the latter, and no barrier between those two was calculated.", "eV": {"r²SCAN+rVV10": 2.0, "HSE06-D3(BJ)": 1.84, "rev-vdW-DF2": 1.72, "RPBE": 1.39, "ωB97M-V": 1.95}, "agreement": "The slab's 4 methods with dispersion span 0.28 eV, or 14% of r²SCAN+rVV10's value.", "zero_point_term_to_add_eV": {"r²SCAN+rVV10": 0.02}}, {"quantity": "saddle's energy from the gas", "definition": "The energy of the saddle less that of the reactants apart. It's negative where the saddle lies below the gas's level.", "eV": {"r²SCAN+rVV10": -0.2, "HSE06-D3(BJ)": -0.08, "rev-vdW-DF2": 0.02, "RPBE": 1.15, "ωB97M-V": -0.2}, "agreement": "The slab's 4 methods with dispersion lie on both sides of zero, and span 0.22 eV, or 110% of r²SCAN+rVV10's value. RPBE, without dispersion, has the opposite sign to r²SCAN+rVV10.", "zero_point_term_to_add_eV": {"r²SCAN+rVV10": 0.09}}, {"quantity": "reverse barrier", "definition": "The energy of the saddle less that of the path's end.", "eV": {"r²SCAN+rVV10": 0.57, "HSE06-D3(BJ)": 0.54, "rev-vdW-DF2": 0.59, "RPBE": 0.61, "ωB97M-V": 0.61}, "agreement": "The slab's 4 methods with dispersion span 0.07 eV, or 12% of r²SCAN+rVV10's value.", "zero_point_term_to_add_eV": {"r²SCAN+rVV10": -0.01}}, {"quantity": "adsorption energy", "definition": "The energy of the adsorbed complex less that of the reactants apart. It's negative where the gas binds. That state is a chemically bound adduct, with Al140–F134 formed. Only places near the reacting sites were searched.", "eV": {"HSE06-D3(BJ)": -1.93, "rev-vdW-DF2": -1.69, "RPBE": -0.24, "ωB97M-V": -2.14}, "zero_point_term_to_add_eV": {"r²SCAN+rVV10": 0.07}}, {"quantity": "reaction energy", "definition": "The energy of the products apart less that of the reactants apart. It's negative where the step releases energy. The surface after was relaxed from this path's end, and may not be in its lowest form.", "eV": {"r²SCAN+rVV10": -1.25, "HSE06-D3(BJ)": -1.28, "rev-vdW-DF2": -1.33, "RPBE": -1.17, "ωB97M-V": -1.3}, "agreement": "The slab's 4 methods with dispersion agree on the sign, and span 0.08 eV, or 6% of r²SCAN+rVV10's value. RPBE, without dispersion, has the same sign as r²SCAN+rVV10.", "zero_point_term_to_add_eV": {"r²SCAN+rVV10": 0.04}}, {"quantity": "reaction energy before anything leaves", "definition": "The energy of the path's end less that of the reactants apart.", "eV": {"r²SCAN+rVV10": -0.77, "HSE06-D3(BJ)": -0.63, "rev-vdW-DF2": -0.57, "RPBE": 0.53, "ωB97M-V": -0.8}, "agreement": "The slab's 4 methods with dispersion agree on the sign, and span 0.23 eV, or 30% of r²SCAN+rVV10's value. RPBE, without dispersion, has the opposite sign to r²SCAN+rVV10.", "zero_point_term_to_add_eV": {"r²SCAN+rVV10": 0.09}}, {"quantity": "desorption energy of what leaves", "definition": "The energy of the products apart less that of the path's end. It includes the surface's relaxation afterwards, and no barrier to it was searched for.", "eV": {"r²SCAN+rVV10": -0.48, "HSE06-D3(BJ)": -0.66, "rev-vdW-DF2": -0.76, "RPBE": -1.7, "ωB97M-V": -0.5}, "agreement": "The slab's 4 methods with dispersion agree on the sign, and span 0.28 eV, or 58% of r²SCAN+rVV10's value. RPBE, without dispersion, has the same sign as r²SCAN+rVV10.", "zero_point_term_to_add_eV": {"r²SCAN+rVV10": -0.05}}, {"quantity": "energy of the deepest bound state that a separate search found", "definition": "From the reactants apart. The potential proposed it, and DFT relaxed it. The way into it wasn't calculated. In it the exchange is done, and the molecule that is to leave is still adsorbed. It has the bonds Ga118–F133 2.32, Ga118–C142 1.95, Ga128–Cl141 2.41, F133–Al140 1.69, F134–Al140 1.77, Al140–Cl141 2.23 and Al140–C146 1.92 Å.", "eV": {"r²SCAN+rVV10": -3.52, "HSE06-D3(BJ)": -3.29, "rev-vdW-DF2": -3.08, "RPBE": -1.6, "ωB97M-V": -3.5}, "agreement": "The slab's 4 methods with dispersion agree on the sign, and span 0.44 eV, or 12% of r²SCAN+rVV10's value. RPBE, without dispersion, has the same sign as r²SCAN+rVV10."}, {"quantity": "rise from that state", "definition": "The energy of the leaving gas and the surface after the step, less that state's. It is the leaving molecule's desorption (with any later settling of the surface), after the exchange, from the most strongly bound state that a separate search found. It matters only if the molecule reaches that state. The other values count from the path's own states.", "eV": {"r²SCAN+rVV10": 2.27, "HSE06-D3(BJ)": 2.01, "rev-vdW-DF2": 1.74, "RPBE": 0.43}}], "rate_constants": {"about": "log₁₀ of rates in s⁻¹ over one saddle at one site, by harmonic transition-state theory. Each takes its method's energies, and r²SCAN+rVV10's quantum vibrations of the atoms that the zero-point terms cover, with those under 50 cm⁻¹ raised to that. The spread is that of the methods with dispersion. It isn't the whole error, since tunnelling, other paths, anharmonic motion and the other atoms' entropy are left out. None is given where a barrier is too low for the theory, or from a molecule that the method binds by under 3kT. They haven't been checked against measurements, and aren't rates of growth or etching.", "tables": [{"of": "From the gas over the saddle. It's for a free site and an ideal gas at 1 Torr, and holds while adsorbed molecules mostly desorb again. None is given where they would mostly fill the site.", "rates": [{"celsius": 350, "log10_per_second": {"r²SCAN+rVV10": null, "HSE06-D3(BJ)": null, "rev-vdW-DF2": -2.7, "RPBE": -11.8, "ωB97M-V": null}}]}, {"of": "From the adsorbed complex over the saddle. The molecule can desorb instead, so this doesn't rank gases by how readily they react.", "rates": [{"celsius": 150, "log10_per_second": {"r²SCAN+rVV10": -11.9, "HSE06-D3(BJ)": -10.1, "rev-vdW-DF2": -8.6, "RPBE": -4.6, "ωB97M-V": -11.3}, "spread_in_decades": 3.3}, {"celsius": 250, "log10_per_second": {"r²SCAN+rVV10": -7.4, "HSE06-D3(BJ)": -5.9, "rev-vdW-DF2": -4.6, "RPBE": -1.4, "ωB97M-V": -6.8}, "spread_in_decades": 2.8}, {"celsius": 350, "log10_per_second": {"r²SCAN+rVV10": -4.2, "HSE06-D3(BJ)": -3.0, "rev-vdW-DF2": -2.0, "RPBE": 0.7, "ωB97M-V": -3.8}}]}]}, "notes": ["Once the gas had left, the ligand moved to another atom, from Ga125 to Ga118.", "The bond Al140–F133 is already made at the path's start, so the reagent is chemically bound there, and any barrier to that bond's forming is unknown."], "states": {"about": "All of these are r²SCAN+rVV10's, unless a key names another method. An atom's number is its place in the cell, and a bonded neighbour is any atom within about 1.3 times the sum of the covalent radii, which at a saddle can be a mere contact. Energies count from the surface before the step, with any arriving gas far away. An imaginary wavenumber is from DFT's curvature along a direction that the optimiser's model gave, so its size is a lower limit. Stiff vibrations are the harmonic ones above 1300 cm⁻¹, of the atoms around the reacting bonds alone. A slab's gap and edges are those of the whole thin slab at its k-points, surface states and underside included, so they aren't the material's own. Where a molecule has no bound empty level, its LUMO is a state of its box. The dipole is the whole cell's, and is positive where its positive end is on top.", "in_order": [{"state": "the surface before the step", "is": "a minimum", "stiff_vibrations_per_cm": [1435, 1451, 3066, 3161, 3173], "bonded_neighbours_Å": {"Ga125": "O116 1.86, O102 1.93, C136 1.92, F109 1.94", "F133": "Ga118 1.74"}, "bader_charges_e": {"Ga125": 1.69, "F133": -0.72}, "gap_eV": {"r²SCAN+rVV10": 3.12, "HSE06-D3(BJ)": 4.06}, "band_edges_from_the_vacuum_eV": {"r²SCAN+rVV10": {"highest_filled": -9.07, "lowest_empty": -5.95}, "HSE06-D3(BJ)": {"highest_filled": -9.72, "lowest_empty": -5.65}}, "dipole_e_Å": -0.36}, {"state": "the arriving gas", "is": "a molecule of AlC₂H₆Cl", "lengths_Å": {"Al140–C146": 1.94}, "bonded_neighbours_Å": {"Al140": "C146 1.94, C142 1.94, Cl141 2.11", "C146": "H147 1.09, H148 1.09, H149 1.09, Al140 1.94"}, "bader_charges_e": {"Al140": 2.36, "C146": -0.77}, "homo_lumo_gap_eV": {"r²SCAN+rVV10": 5.82, "HSE06-D3(BJ)": 6.49}}, {"state": "the adsorbed complex", "is": "a minimum off the path, the lowest that was found with the gas whole, which may lie at another site", "lengths_Å": {"Al140–C146": 1.97, "Al140–F134": 1.8, "Cl141–Ga128": 2.38}, "bonded_neighbours_Å": {"Ga128": "O113 1.90, O104 1.95, F131 1.92, F112 1.95, F129 2.09, Cl141 2.38", "F134": "Al140 1.80, Ga119 1.87", "Al140": "F134 1.80, C142 1.93, C146 1.97, Cl141 2.28", "Cl141": "Al140 2.28, Ga128 2.38", "C146": "H147 1.09, H148 1.09, H149 1.09, Al140 1.97"}, "bader_charges_e": {"Ga128": 2.06, "F134": -0.84, "Al140": 2.44, "Cl141": -0.72, "C146": -0.73, "sum over the atoms from the gas": 0.27}, "gap_eV": {"r²SCAN+rVV10": 2.21, "HSE06-D3(BJ)": 3.13}, "dipole_e_Å": 0.38, "other_bonds_since_the_reactants": "Ga125–F130, Ga127–F131, Ga128–F129, Ga128–Cl141 and F134–Al140 formed"}, {"state": "the path's start", "is": "a minimum", "energy_eV": -1.61, "lengths_Å": {"C146–Ga125": 4.13, "Al140–F133": 1.85, "Al140–C146": 1.94}, "other_bonds_since_the_reactants": "Ga119–Cl141 formed"}, {"state": "the saddle", "is": "a saddle", "energy_eV": -0.2, "lengths_Å": {"C146–Ga125": 2.04, "Al140–F133": 1.75, "Al140–C146": 2.37}, "angles_deg": {"Al140–C146–Ga125": 127, "C146–Al140–F133": 77}, "imaginary_wavenumber_per_cm": 60, "bonded_neighbours_Å": {"Ga125": "O116 1.94, C136 1.95, C146 2.04, F109 2.05", "F133": "Al140 1.75, Ga118 1.93", "Al140": "F133 1.75, C142 1.91, C146 2.37, H148 1.96, Cl141 2.14", "C146": "H149 1.09, H147 1.09, H148 1.10, Ga125 2.04, Al140 2.37"}, "bader_charges_e": {"Ga125": 1.6, "F133": -0.85, "Al140": 2.45, "C146": -0.5}, "gap_eV": {"r²SCAN+rVV10": 2.17, "HSE06-D3(BJ)": 3.04}, "dipole_e_Å": 0.51, "other_bonds_since_the_reactants": "Ga119–Cl141 and Al140–H148 formed, and O102–Ga125 parted"}, {"state": "the path's end", "is": "a minimum", "energy_eV": -0.77, "lengths_Å": {"C146–Ga125": 1.97, "Al140–F133": 1.76, "Al140–C146": 3.35}, "bonded_neighbours_Å": {"Ga125": "C136 1.94, C146 1.97, O116 1.96, F109 2.21", "F133": "Al140 1.76, Ga118 1.93", "Al140": "F133 1.76, F132 1.83, C142 1.92, Cl141 2.17", "C146": "H147 1.09, H148 1.09, H149 1.09, Ga125 1.97"}, "bader_charges_e": {"Ga125": 1.54, "F133": -0.86, "Al140": 2.5, "C146": -0.4}, "gap_eV": {"r²SCAN+rVV10": 1.77, "HSE06-D3(BJ)": 2.64}, "dipole_e_Å": 0.31, "other_bonds_since_the_reactants": "Ga119–Cl141 and F132–Al140 formed, and O102–Ga125 parted"}, {"state": "the surface after the step", "is": "a minimum", "lengths_Å": {"C146–Ga125": 3.7}, "bonded_neighbours_Å": {"Ga125": "O116 1.85, O102 1.90, C136 1.92, F109 1.96", "C146": "H147 1.09, H149 1.09, H148 1.09, Ga118 1.93"}, "bader_charges_e": {"Ga125": 1.69, "C146": -0.39}, "gap_eV": {"r²SCAN+rVV10": 2.93, "HSE06-D3(BJ)": 3.89}, "band_edges_from_the_vacuum_eV": {"r²SCAN+rVV10": {"highest_filled": -8.5, "lowest_empty": -5.56}, "HSE06-D3(BJ)": {"highest_filled": -9.15, "lowest_empty": -5.27}}, "dipole_e_Å": -0.08, "other_bonds_since_the_reactants": "Ga118–C146 formed"}, {"state": "the leaving gas", "is": "a molecule of AlCH₃ClF", "lengths_Å": {"Al140–F133": 1.64}, "stiff_vibrations_per_cm": [1444, 1445, 3031, 3100, 3123], "bonded_neighbours_Å": {"F133": "Al140 1.64", "Al140": "F133 1.64, C142 1.92, Cl141 2.09"}, "bader_charges_e": {"F133": -0.89, "Al140": 2.44}, "homo_lumo_gap_eV": {"r²SCAN+rVV10": 6.89, "HSE06-D3(BJ)": 7.41}}]}, "structures": {"about": "Positions in Å of the reacting groups and the atoms that hold them, with the vacuum along +z. The minima and saddles are r²SCAN+rVV10's. The slab is periodic in its plane, so two bonded atoms may be printed a cell apart.", "the path's start": "O102 4.30 0.04 13.66; F109 5.72 2.06 14.83; O116 2.82 2.13 14.91; Ga118 3.10 3.94 14.81; Ga119 8.80 3.98 15.04; Ga125 4.22 0.95 15.33; F132 4.52 7.87 16.24; F133 4.13 4.11 16.37; C136 4.31 0.04 17.03; Al140 5.22 4.34 17.84; Cl141 7.32 4.14 16.89; C142 5.01 6.12 18.57; H143 4.01 6.53 18.41; H144 5.16 6.05 19.65; H145 5.71 6.85 18.19; C146 5.04 2.76 18.95; H147 4.02 2.38 19.01; H148 5.69 1.94 18.66; H149 5.33 3.04 19.97", "the saddle": "O102 4.29 0.01 13.67; F109 5.71 2.05 14.92; O116 2.81 2.23 15.08; Ga118 3.07 4.01 14.77; Ga119 8.86 3.97 14.94; Ga125 4.19 1.31 16.08; F132 5.11 7.44 16.51; F133 4.26 4.64 16.14; C136 4.26 -0.42 16.98; Al140 5.24 4.82 17.58; Cl141 7.34 4.67 17.17; C142 4.55 5.74 19.11; H143 3.47 5.85 19.04; H144 4.78 5.20 20.03; H145 4.98 6.74 19.18; C146 4.63 2.53 17.66; H147 3.81 3.23 17.86; H148 5.61 2.91 17.34; H149 4.81 1.95 18.56", "the path's end": "O102 4.30 -0.02 13.64; F109 5.68 2.09 14.97; O116 2.78 2.25 15.06; Ga118 3.07 4.02 14.80; Ga119 8.82 3.97 14.97; Ga125 4.05 1.43 16.31; F132 5.29 7.26 16.53; F133 4.27 4.66 16.18; C136 4.40 -0.38 16.94; Al140 5.31 5.58 17.26; Cl141 7.21 4.56 17.09; C142 4.60 5.89 19.02; H143 3.53 6.08 18.99; H144 4.77 5.04 19.68; H145 5.07 6.77 19.47; C146 4.00 2.57 17.92; H147 3.26 3.37 17.94; H148 4.99 2.97 18.15; H149 3.74 1.86 18.71", "the deeper bound state": "O102 4.36 0.03 13.69; F109 5.74 2.06 14.87; O116 2.80 2.06 14.82; Ga118 3.07 3.92 15.08; Ga125 4.22 0.95 15.34; Ga128 -1.57 1.08 15.35; F133 1.07 3.96 16.25; F134 -1.67 4.36 16.28; C136 3.91 0.35 17.15; Al140 -0.26 3.94 17.29; Cl141 -0.94 1.84 17.55; C142 4.04 4.19 16.75; H143 3.57 3.58 17.52; H144 4.01 5.24 17.04; H145 5.08 3.88 16.64; C146 -0.16 4.97 18.90; H147 -1.05 4.86 19.52; H148 0.70 4.69 19.51; H149 -0.06 6.03 18.65"}, "notes_on_the_results": {"doubts": ["The path's start lies 0.58 eV above the adsorbed complex. No path up to it was converged, so a higher saddle may lie there.", "What leaves is still bonded at the path's end (Ga118–F133), yet its leaving costs little or nothing. The surface's rearrangement afterwards probably hides that cost, so the desorption energy and the largest rise may be far too low.", "DFT also converged a saddle 0.31 eV lower, on a proposed path that it didn't follow. That may belong to only a part of the step or lead to a poorer product, or the barrier may be that much lower.", "In the adsorbed complex, from which the barrier counts, the gas is bonded to Ga128 and F134 and not to the reacting site. In r²SCAN+rVV10 0.58 eV of that value is its move from there to the path's start."]}, "run_times": ["search for low forms with the learned potential PET-MAD and D3(BJ), 2 runs (139 to 142 atoms): 1,535 to 1,985 s each on 16 vCPUs (AMD EPYC).", "r²SCAN+rVV10 relaxation, with the learned potential PET-MAD choosing the steps, 15 runs (136 to 149 atoms): 47 to 283 s each on 16 vCPUs (AMD EPYC, Intel Xeon).", "r²SCAN+rVV10 single point, with a search for lower electronic states, 18 runs (136 to 149 atoms): 73 to 295 s each on 16 vCPUs (AMD EPYC, Intel Xeon).", "search for a molecule's low forms with the learned potential OrbMol-v2, 2 runs (7 to 10 atoms): 16 to 21 s each on 8 vCPUs (AMD EPYC).", "search for the step's paths with the learned potential PET-MAD and D3(BJ) (149 atoms): 5,878 s on 16 vCPUs (Intel Xeon).", "r²SCAN+rVV10 relaxation of a molecule in the DFT code, with the learned potential PET-MAD choosing the steps, 3 runs (7 to 10 atoms): 19 to 45 s each on 8 vCPUs (AMD EPYC).", "r²SCAN+rVV10 single point of a molecule in the DFT code, with a search for lower electronic states, 5 runs (7 to 10 atoms): 25 to 68 s each on 8 vCPUs (AMD EPYC).", "r²SCAN+rVV10 search for saddles and their ends in the DFT code, with the learned potential PET-MAD choosing the steps (149 atoms): 1,305 s on 16 vCPUs (AMD EPYC).", "rev-vdW-DF2 single point of a molecule in the DFT code, with a search for lower electronic states, 4 runs (7 to 10 atoms): 18 to 58 s each on 8 vCPUs (AMD EPYC).", "RPBE single point of a molecule in the DFT code, with a search for lower electronic states, 4 runs (7 to 10 atoms): 11 to 33 s each on 8 vCPUs (AMD EPYC).", "HSE06-D3(BJ) single point of a molecule in the DFT code, with a search for lower electronic states, 4 runs (7 to 10 atoms): 32 to 70 s each on 8 vCPUs (AMD EPYC).", "ωB97M-V single point of a molecule in the DFT code, with a search for lower electronic states, 2 runs (7 to 10 atoms): 50 to 183 s each on 8 vCPUs (AMD EPYC).", "rev-vdW-DF2 single point, with a search for lower electronic states, 5 runs (136 to 149 atoms): 44 to 84 s each on 16 vCPUs (AMD EPYC).", "RPBE single point, with a search for lower electronic states, 5 runs (136 to 149 atoms): 32 to 75 s each on 16 vCPUs (AMD EPYC).", "HSE06-D3(BJ) single point, with a search for lower electronic states, 4 runs (136 to 142 atoms): 14 to 25 s each on one H200.", "ωB97M-V single point, with a search for lower electronic states, 4 runs (136 to 142 atoms): 31 to 46 s each on one H200.", "rev-vdW-DF2 single points on 4 structures in the DFT code, with a search for lower electronic states (149 atoms): 553 s on 16 vCPUs (Intel Xeon).", "RPBE single points on 4 structures in the DFT code, with a search for lower electronic states (149 atoms): 648 s on 16 vCPUs (Intel Xeon).", "HSE06-D3(BJ) single points on 4 structures in the DFT code, with a search for lower electronic states (149 atoms): 80 s on one H100.", "ωB97M-V single points on 4 structures in the DFT code, with a search for lower electronic states (149 atoms): 150 s on one H100.", "r²SCAN+rVV10 force constants by finite differences in the DFT code, 5 runs (139 to 149 atoms): 1,443 to 3,223 s each on 16 vCPUs (AMD EPYC, Intel Xeon).", "r²SCAN+rVV10 force constants by finite differences in the DFT code, 2 runs (7 to 10 atoms): 241 to 446 s each on 8 vCPUs (AMD EPYC).", "search for bound states with the learned potential PET-MAD and D3(BJ) (149 atoms): 350 s on 16 vCPUs (Intel Xeon).", "HSE06-D3(BJ) single point, with a search for lower electronic states (149 atoms): 29 s on one H100.", "ωB97M-V single point, with a search for lower electronic states (149 atoms): 40 s on one H100.", "r²SCAN+rVV10 relaxation of a molecule in the DFT code, with the learned potential OrbMol-v2 choosing the steps, 2 runs (7 to 10 atoms): 19 to 20 s each on 16 vCPUs (AMD EPYC).", "a run of the DFT code that needed more memory, 2 runs (7 to 10 atoms): 33 to 47 s each on 8 vCPUs (AMD EPYC).", "ωB97M-V single point of a molecule in the DFT code, with a search for lower electronic states, 2 runs (7 to 10 atoms): 16 to 17 s each on one H200."]}